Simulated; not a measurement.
{"formula": "SrCaAg10", "space_group": "Pmmm", "property": "optical response and colour of a metal", "method": {"name": "r²SCAN", "program": "dft", "known_error": "In our tests on 21 metals, its reflectance near 633 nm missed the measured one by 4 percentage points in the median, but by 19 to 28 in copper, TiN and AuAl₂, and in an earlier test by 38 in VN."}, "notes": ["The spectrum is that of independent particles, without local fields or spin–orbit coupling. The free electrons' damping isn't calculated, but taken as 0.1 eV. The transitions between bands are smeared by 0.1 eV, and their lifetimes, which would smooth peaks and dips, are left out.", "A reflectance is a flat surface's at normal incidence, and the colour is that of its mirror reflection in daylight. They and ε are means over polarisations. The film is free-standing and has that mean ε, and the sunlight is AM1.5G. The sphere is far smaller than the wavelength, and a value for a range is a mean over photon energy.", "r²SCAN puts the filled d bands of Ag too high, so any transitions from them begin too low, in a true metal by some tenths of an eV.", "The lowest plasmon is taken as the first energy at which ε₁ rises through zero with an ε₂ under 2, or under 5 if that zero is sharp. The strongest peak of energy loss can lie far higher."], "values": {"unscreened_plasma_energy_of_free_electrons_eV": 6.37, "least_unscreened_plasma_energy_over_polarisations_eV": 5.4, "polarisation_of_plasmon_and_onset": "along a", "lowest_plasmon_eV": 3.36, "interband_onset_eV": null, "width_of_clear_window_above_plasmon_eV": 0.0, "reflectance_percent": {"450 nm": 76, "550 nm": 83, "633 nm": 85, "650 nm": 85}, "permittivity_at_633_nm": {"ε1": -15, "ε2": 5.9}, "interband_ε2": {"0.5 eV": 25, "0.75 eV": 18, "1 eV": 19, "1.25 eV": 18, "1.5 eV": 15, "2 eV": 5.0, "3 eV": 1.5, "5 eV": 3.8}, "plasmonic_quality_−ε1/ε2_at_633_nm": 2.6, "colour_CIELAB": {"L*": 93, "a*": 0, "b*": 5, "C*": 5}, "sunlight_absorbed_by_an_opaque_piece_percent": 20, "daylight_through_a_10_nm_film_percent": 51, "width_of_hyperbolic_range_eV": 0.0, "absorption_of_a_small_sphere_in_water_um2_per_um3": {"400 to 700 nm": 58, "700 to 1350 nm": 2.8}, "mean_interband_ε2_from_800_to_2500_nm": 18}, "structure": {"cell": {"a": 4.627, "b": 5.637, "c": 9.746}, "sites": [["Sr", "1a", 0, 0, 0], ["Ca", "1g", 0, 0.5, 0.5], ["Ag", "1d", 0.5, 0, 0.5], ["Ag", "1f", 0.5, 0.5, 0], ["Ag", "2q", 0, 0, 0.3386], ["Ag", "2r", 0, 0.5, 0.1732], ["Ag", "4v", 0.5, 0.2509, 0.2522]], "relaxed_in": "r²SCAN", "starting_structure": "a calculated one from the Alexandria database"}, "ground_state": {"method": "r²SCAN", "program": "dft", "energy_above_hull_meV_per_atom": 3, "magnetic_order": "none"}, "notes_on_the_results": {"notes": ["The free electrons' plasma energy is 6.37 eV (7.9 along a, 5.4 along b and 5.5 along c). The plasmon is given for light polarised along a, where the crystal conducts best. With the transitions between bands, the lowest plasmon lies at 3.36 eV, where that polarisation's ε₁ rises through zero and ε₂, with the free electrons' part, is 1.3. By axis, the lowest plasmons are: 3.36 eV along a, none under 8 eV (a zero at 3.38 eV is too damped) along b and none under 8 eV (a zero at 3.36 eV is too damped) along c.", "Up to 8 eV, the mean ε₂ of the transitions between bands has a local peak of 4.7 at 4.3 eV. For light polarised along a, the ε₂ of the transitions between bands is already over 1 at 0.3 eV, the lowest energy that is looked at, so no onset is given. But it falls under 1 higher up. Counting only energies below 5 eV, it stays there longest from 1.76 eV, and that stretch ends at 3.34 eV. It is over 1 at the plasmon, so no clear window, in which it would stay under 1, opens there.", "At 633 nm, by axis, ε is −16 + 1.6i along a, −15 + 7.8i along b and −15 + 8.1i along c. Depending on the polarisation, it reflects 95% along a, 80% along b and 79% along c, a contrast of 16 points.", "Between 0.5 and 5 eV, a small sphere of it in water absorbs with its most prominent peak at 2.98 eV, where its cross-section for each volume is 243 μm² per μm³ and ε is −3.5 + 0.71i for the polarisation that absorbs most. The sphere's plasmon needs ε₁ near −3.5 and a small ε₂.", "From 3.77 eV to 4.35 eV, ε₁ is negative for one polarisation and positive for another, and that is the widest of several such stretches. But to count as hyperbolic it has to be larger in size than ε₂ in both, and no such range is 0.05 eV wide. Within that stretch it comes nearest at 4.16 eV, where ε is −1.2 + 3.7i along a, 1.0 + 4.6i along b and 1.1 + 4.6i along c."]}, "run_times": {"this_property": ["r²SCAN single point with independent-particle optics (12 atoms, 252 k-points, 126-point k-mesh for the optics, 191 bands, k·p interpolation between the k-points): 3.1 min on 4 vCPUs (AMD EPYC)."]}}